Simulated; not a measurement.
{"formula": "Mn2O3", "space_group": "Pbca", "property": "relaxed structure and ground state", "method": {"name": "BEEF-vdW", "program": "VASP 6.6.1", "in_general": "The crystal is relaxed with density functional theory in VASP, a plane-wave PAW code, using BEEF-vdW, a nonlocal van der Waals functional that was trained on molecules, solids and surfaces, with spin. DFT starts from a learned potential's guess (PET-MAD or PET-OMat) where that lies near the starting structure, and from the starting structure too where the guess goes far. A few collinear magnetic orders are tried wherever a moment survives, and the relaxation keeps the starting symmetry unless such an order lowers it. All this is at 0 K, for perfectly ordered crystals, without zero-point energy, spin–orbit coupling or a Hubbard U. VASP gives the energies, forces and stresses, and our own optimiser moves the atoms and the cell, with the stress corrected for the finite cutoff."}, "structure": {"cell": {"a": 9.508, "b": 9.582, "c": 9.518}, "sites": [["Mn", "4a", 0, 0, 0], ["Mn", "4b", 0, 0, 0.5], ["Mn", "8c", 0.0109, 0.2448, 0.2177], ["Mn", "8c", 0.2161, 0.0033, 0.7525], ["Mn", "8c", 0.2447, 0.7162, 0.0044], ["O", "8c", 0.0758, 0.6203, 0.1497], ["O", "8c", 0.0841, 0.127, 0.8585], ["O", "8c", 0.1211, 0.6467, 0.4195], ["O", "8c", 0.1405, 0.1517, 0.5932], ["O", "8c", 0.1446, 0.5818, 0.8795], ["O", "8c", 0.1538, 0.0857, 0.1362]], "relaxed_in": "BEEF-vdW", "starting_structure": "a measured one from the Crystallography Open Database", "before_relaxation": {"space_group": "Pbca", "cell": {"a": 9.405, "b": 9.423, "c": 9.416}, "sites": [["Mn", "4a", 0, 0, 0], ["Mn", "4b", 0, 0, 0.5], ["Mn", "8c", 0.0059, 0.2475, 0.2152], ["Mn", "8c", 0.2147, 0.0013, 0.753], ["Mn", "8c", 0.2456, 0.7149, 0.0046], ["O", "8c", 0.0805, 0.6276, 0.1492], ["O", "8c", 0.0851, 0.1299, 0.8557], ["O", "8c", 0.1241, 0.6469, 0.4196], ["O", "8c", 0.1343, 0.1471, 0.5869], ["O", "8c", 0.1443, 0.5824, 0.8745], ["O", "8c", 0.1503, 0.0847, 0.133]]}}, "values": {"volume_Å3_per_atom": 10.84, "density_g_per_cm3": 4.84, "formation_energy_eV_per_atom": -1.738, "band_gap_eV": 0.32, "least_direct_gap_eV": 0.32, "magnetic_order": "antiferromagnetic", "net_spin_moment_μB_per_formula_unit": 0.0, "largest_atomic_spin_moment_μB": 3.29}, "measured": ["Measured at an unlisted temperature: a = 9.405 Å, b = 9.423 Å and c = 9.416 Å (Geller, Acta Crystallographica B, 1971; COD 9007520). The relaxed volume is 3.9% larger. In the measured cell, the relaxed fractional coordinates put every atom within 0.10 Å of its measured place."], "notes_on_the_results": {"notes": ["Relaxed Mn₂O₃: space group Pbca, 80 atoms in the primitive cell, 10.84 Å³ per atom, 4.84 g/cm³", "Neighbours: Mn1 and Mn2 have 6 O at 1.95 to 2.16 Å [MnO₆ octahedron, uneven bonds, angles 83 to 97°]. Mn3 and Mn4 have 6 O at 1.87 to 2.41 Å. Mn5 has 6 O (4 at 1.87 to 2.02 and 2 at 2.30 to 2.31 Å). O1, O2, O3 and O5 have 4 Mn (3 at 1.92 to 2.04 and 1 at 2.30 to 2.41 Å). O4 and O6 have 4 Mn at 1.87 to 2.20 Å. The shortest Mn–Mn distance is 3.10 Å.", "Formation energy: −1.738 eV per atom, from α-Mn (space group I-43m, taken as ferrimagnetic, unlike the real metal) and O₂ molecules.", "Magnetism: antiferromagnetic, with no net moment. Spins are opposed in all of the Mn3–Mn5 pairs at 3.10 Å and in none of the Mn2–Mn5 pairs at 3.12 Å. The moments within atomic spheres, whose radii are about 0.4 of each atom's shortest bond and so grow with it, are Mn2 ±3.24, Mn1 ±3.29, Mn5 ±3.12, Mn3 ±3.26, Mn4 ±3.09, O3 ±0.03, O4 ±0.06, O6 ±0.06, O2 ±0.04, O1 ±0.03 μB. A doubled cell would be over our limit of 80 atoms, so spins that are one cell apart were parallel in every start.", "This is the lowest state found from 19 collinear starts. On one structure close to the final one, rougher runs with fewer k-points give the states these energies in meV per Mn, by the share of pairs that are opposed: this order (all of Mn3–Mn5 at 3.10 Å, none of Mn2–Mn5 at 3.12 Å, none of Mn3–Mn4 at 3.12 Å, none of Mn1–Mn4 at 3.13 Å, none of Mn2–Mn3 at 3.57 Å, all of Mn2–Mn4 at 3.58 Å and all of Mn1–Mn4 at 3.61 Å), −29; none of Mn3–Mn5 at 3.10 Å, all of Mn2–Mn5 at 3.12 Å, none of Mn3–Mn4 at 3.12 Å, none of Mn1–Mn4 at 3.13 Å, none of Mn2–Mn3 at 3.57 Å, all of Mn2–Mn4 at 3.58 Å and all of Mn1–Mn4 at 3.61 Å, −14.3; all of Mn3–Mn5 at 3.10 Å, none of Mn2–Mn5 at 3.12 Å, all of Mn3–Mn4 at 3.12 Å, all of Mn1–Mn4 at 3.13 Å, none of Mn2–Mn3 at 3.57 Å, all of Mn2–Mn4 at 3.58 Å and none of Mn1–Mn4 at 3.61 Å, −2.5; parallel, 0. With each relaxed and with the full k-points, this state lies 14.5 meV per Mn below parallel spins. The list leaves out further states, from +8.1 up. In the list, the states at −2.5 and 0 are metals.", "Band gap (BEEF-vdW): 0.32 eV, direct, at Γ. The valence bands are as high at the zone-boundary point k = (0.5, 0, 0), to within 0.01 eV. Here k is in the reciprocal axes of the conventional cell."]}, "run_times": {"this_calculation": ["The learned potential PET-OMat, first guess at the structure, which DFT may not use (80 atoms): 12 s on 4 vCPUs (Intel Xeon).", "VASP, BEEF-vdW single point, 25 runs (80 atoms, spin-polarised): from 23 min (8 k-points, light settings) to 2.5 h (54 k-points) on 32 vCPUs, summing to 22 h.", "The learned potential PET-OMat, finite-difference Hessian to precondition DFT's relaxation, 7 runs (80 atoms): 16 to 40 s each on 4 vCPUs, summing to 3.0 min.", "VASP, BEEF-vdW relaxation, 4 runs (80 atoms, spin-polarised): from 3.6 h (3×3×3 k-mesh, 6 steps) to 9.9 h (36 k-points, 11 steps) on 32 vCPUs, summing to 28 h.", "VASP, BEEF-vdW relaxation, unfinished, 3 runs (80 atoms, 36 k-points, spin-polarised): 10 h each on 32 vCPUs (AMD EPYC), summing to 30 h.", "VASP, BEEF-vdW single point with band energies (80 atoms, 36 k-points, bands at 66 k-points, spin-polarised): 9.7 h on 32 vCPUs (Intel Xeon).", "Together these used 2866 vCPU-hours."]}}